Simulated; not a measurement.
{"material": "ScIr3", "structure_type": "space group Pm-3m", "space_group": "Pm-3m (221)", "method": "Plane-wave PAW DFT, on a perfect, fully ordered crystal. r²SCAN, PBEsol and RPBE each relaxed it at 0 K within its space group, and searched its primitive cell for a lower electronic or magnetic state. Each keeps its own lattice. The main method is r²SCAN, whose lattice and moments any further method takes, with no such search. Spin–orbit coupling is left out unless it's named. Each film or square line is a flawless single crystal at 295 K, with the bulk's bands, and with walls that are assumed to scatter every electron diffusely. Grain boundaries, liners, surface states and confinement are left out, so the narrowest widths only show that model's limit. It's solved in the relaxation-time approximation, in which each state takes the transport time of the nearest patch of the Fermi surface in the bulk's full Boltzmann solution for scattering by phonons. A mean is over 192 evenly spread orientations, as for long grains in series.", "lab_check": "This model passed its lab check on elemental metals' films. With diffuse faces the main method differed from 16 measured rises in resistivity of thin single-crystal films, of 6 elemental metals and nearly all from one laboratory, by 39% on average (12 too low), where our limit for passing is 50%, and gave about half of the one magnet's. It differed from 12 less certain values by a factor of 1.5 on average. An earlier study of this model missed a stricter limit on more films. Lines are unchecked. No compound has a firm check.", "conventional_cell_by_method": {"r²SCAN": {"a_A": 3.9187}, "PBEsol": {"a_A": 3.8963}, "RPBE": {"a_A": 3.9646}}, "primitive_cell_in_r²SCAN": {"vectors_A": [[3.9187, 0.0, 0.0], [0.0, 3.9187, 0.0], [0.0, 0.0, 3.9187]], "fractional_sites": [["Sc", 0.0, 0.0, 0.0], ["Ir", 0.0, 0.5, 0.5], ["Ir", 0.5, 0.0, 0.5], ["Ir", 0.5, 0.5, 0.0]]}, "largest_difference_from_a_fuller_solution_on_the_Cartesian_axes_at_5_to_20_nm_percent": {"r²SCAN": 0.2, "PBEsol": 0.2, "RPBE": 0.1, "r²SCAN with spin–orbit coupling": 0.2}, "widths_nm": [2, 3, 4, 5, 7, 10, 15, 20, 30, 50], "mean_resistivity_uohm_cm": {"r²SCAN": {"bulk": 21.3, "film": [37.8, 32.6, 29.8, 28.1, 26.1, 24.6, 23.4, 22.8, 22.3, 21.9], "line": [54.3, 43.4, 37.9, 34.5, 30.7, 27.7, 25.5, 24.4, 23.3, 22.5]}, "PBEsol": {"bulk": 18.4, "film": [34.0, 29.1, 26.5, 24.9, 23.0, 21.5, 20.4, 19.9, 19.4, 19.0], "line": [49.8, 39.5, 34.2, 31.0, 27.3, 24.6, 22.4, 21.4, 20.3, 19.5]}, "RPBE": {"bulk": 23.0, "film": [39.7, 34.4, 31.6, 29.8, 27.8, 26.3, 25.1, 24.6, 24.0, 23.6], "line": [56.2, 45.3, 39.7, 36.3, 32.4, 29.5, 27.2, 26.1, 25.1, 24.2]}, "r²SCAN with spin–orbit coupling": {"bulk": 28.0, "film": [46.4, 40.4, 37.3, 35.4, 33.2, 31.5, 30.3, 29.7, 29.1, 28.6], "line": [64.5, 52.4, 46.2, 42.5, 38.2, 35.0, 32.5, 31.3, 30.2, 29.3]}}, "least_and_most_of_the_orientations_tried_in_r²SCAN_uohm_cm": {"film": {"5 nm": [26.5, 29.1], "10 nm": [23.8, 25.1], "20 nm": [22.5, 23.1]}, "line": {"5 nm": [32.9, 36.2], "10 nm": [27.0, 28.6], "20 nm": [24.1, 24.8]}}, "by_top_face_in_r²SCAN_uohm_cm": {"(001), with the current along [100]": {"film": {"5 nm": 29.1, "10 nm": 25.1, "20 nm": 23.1}, "line": {"5 nm": 36.1, "10 nm": 28.6, "20 nm": 24.8}}, "(001), with the current at right angles to [100]": {"film": {"5 nm": 29.1, "10 nm": 25.1, "20 nm": 23.1}, "line": {"5 nm": 36.1, "10 nm": 28.6, "20 nm": 24.8}}, "(110), with the current along [001]": {"film": {"5 nm": 28.6, "10 nm": 24.9, "20 nm": 23.0}, "line": {"5 nm": 36.2, "10 nm": 28.6, "20 nm": 24.8}}, "(110), with the current at right angles to [001]": {"film": {"5 nm": 26.5, "10 nm": 23.8, "20 nm": 22.5}, "line": {"5 nm": 34.1, "10 nm": 27.6, "20 nm": 24.3}}, "(111), with the current along [10-1]": {"film": {"5 nm": 27.7, "10 nm": 24.4, "20 nm": 22.7}, "line": {"5 nm": 34.4, "10 nm": 27.7, "20 nm": 24.4}}, "(111), with the current at right angles to [10-1]": {"film": {"5 nm": 27.7, "10 nm": 24.4, "20 nm": 22.7}, "line": {"5 nm": 34.3, "10 nm": 27.6, "20 nm": 24.3}}}, "mean_resistivity_of_a_10_nm_line": {"range_across_methods_as_percent_of_their_mean": 36.0, "over_copper's_in_the_same_functional": {"r²SCAN": 3.42, "PBEsol": 3.06, "RPBE": 3.4, "r²SCAN with spin–orbit coupling": 4.31}}, "mean_resistivity_of_a_5_nm_line": {"range_across_methods_as_percent_of_their_mean": 32.0, "over_copper's_in_the_same_functional": {"r²SCAN": 2.38, "PBEsol": 2.16, "RPBE": 2.35, "r²SCAN with spin–orbit coupling": 2.93}}, "run_times": ["r²SCAN relaxation of the crystal, with a search for lower electronic states, in the DFT code (4 atoms): 23 s on 32 vCPUs (AMD EPYC).", "PBEsol relaxation of the crystal, with a search for lower electronic states, in the DFT code (4 atoms): 14 s on 32 vCPUs (AMD EPYC).", "RPBE relaxation of the crystal, with a search for lower electronic states, in the DFT code (4 atoms): 27 s on 32 vCPUs (Intel Xeon).", "r²SCAN phonons and phonon-limited resistivity, in the DFT code (4 atoms): 891 s on 32 vCPUs (Intel Xeon).", "PBEsol phonons and phonon-limited resistivity, in the DFT code (4 atoms): 587 s on 32 vCPUs (Intel Xeon).", "RPBE phonons and phonon-limited resistivity, in the DFT code (4 atoms): 640 s on 32 vCPUs (Intel Xeon).", "r²SCAN with spin–orbit coupling phonons and phonon-limited resistivity, in the DFT code (4 atoms): 3,015 s on 32 vCPUs (Intel Xeon)."]}